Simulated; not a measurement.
{"formula": "La4FeSb2Se10", "space_group": "Pbcm", "property": "a calculation that gave no result", "of": "relaxed structure and ground state", "method": {"name": "rev-vdW-DF2", "program": "VASP 6.6.1", "in_general": "The crystal is relaxed with density functional theory in VASP, a plane-wave PAW code, using rev-vdW-DF2, a nonlocal van der Waals functional, with spin. DFT starts from a learned potential's guess (PET-MAD or PET-OMat) where that lies near the starting structure, and from the starting structure too where the guess goes far. A few collinear magnetic orders are tried wherever a moment survives, and the relaxation keeps the starting symmetry unless such an order lowers it. All this is at 0 K, for perfectly ordered crystals, without zero-point energy, spin–orbit coupling or a Hubbard U. VASP gives the energies, forces and stresses, and our own optimiser moves the atoms and the cell, with the stress corrected for the finite cutoff."}, "notes": ["Its times may leave out other runs that it had begun."], "structure": {"relaxed_in": null, "starting_structure": "a measured one from the Crystallography Open Database", "before_relaxation": {"space_group": "Pbcm", "cell": {"a": 15.596, "b": 7.869, "c": 13.96}, "sites": [["La", "4c", 0.1208, 0.25, 0], ["La", "4c", 0.6236, 0.25, 0], ["La", "4d", 0.188, 0.6262, 0.25], ["La", "4d", 0.4354, 0.371, 0.25], ["Fe", "4c", 0.3764, 0.25, 0], ["Sb", "4d", 0.034, 0.9507, 0.25], ["Sb", "4d", 0.2842, 0.0493, 0.25], ["Se", "4d", 0.1292, 0.2439, 0.25], ["Se", "4d", 0.3706, 0.7579, 0.25], ["Se", "8e", 0.0444, 0.5813, 0.1029], ["Se", "8e", 0.207, 0.5836, 0.6026], ["Se", "8e", 0.2885, 0.0756, 0.6027], ["Se", "8e", 0.4652, 0.0824, 0.1061]]}}, "notes_on_the_results": {"notes": ["It was stopped before it finished."]}, "run_times": {"this_calculation": ["The learned potential PET-OMat, first guess at the structure, which DFT may not use (68 atoms): 9 s on 4 vCPUs (AMD EPYC).", "VASP, rev-vdW-DF2 single point, 3 runs (68 atoms, light settings): from 42 min (4 k-points, spin-polarised) to 4.2 h (8 k-points, spin-polarised) on 32 vCPUs (AMD EPYC), summing to 6.0 h.", "The learned potential PET-OMat, finite-difference Hessian to precondition DFT's relaxation, 2 runs (68 atoms): 21 to 22 s each on 4 vCPUs (AMD EPYC).", "VASP, rev-vdW-DF2 relaxation (68 atoms, 12 k-points, spin-polarised, 5 steps): 6.7 h on 32 vCPUs (AMD EPYC).", "VASP, rev-vdW-DF2 single point, unfinished, 5 runs (68 atoms): from 10 h (16 k-points, spin-polarised) to 10 h (45 k-points) on 32 vCPUs (AMD EPYC), summing to 50 h.", "VASP, rev-vdW-DF2 relaxation, unfinished (68 atoms, 12 k-points): 5.0 h on 32 vCPUs (AMD EPYC).", "Together these used 2167 vCPU-hours."]}}